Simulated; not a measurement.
{"formula": "Sb2S3", "space_group": "Pnma", "property": "relaxed structure and ground state", "method": {"name": "r²SCAN+rVV10", "program": "dft", "spin_orbit_shift_from": {"band gap": "r²SCAN+rVV10+SOC", "formation energy": "r²SCAN+rVV10+SOC"}, "in_general": "The crystal is relaxed with density functional theory in a plane-wave PAW code, using r²SCAN+rVV10, with spin. That is r²SCAN, a meta-GGA functional, with the nonlocal rVV10 term for dispersion forces. DFT starts from a learned potential's guess (PET-MAD or PET-OMat) where that lies near the starting structure, and from the starting structure too where the guess goes far. A few collinear magnetic orders are tried wherever a moment survives, and the relaxation keeps the starting symmetry unless such an order lowers it. All this is at 0 K, for perfectly ordered crystals, without zero-point energy, spin–orbit coupling or a Hubbard U."}, "structure": {"cell": {"a": 11.479, "b": 3.842, "c": 11.214}, "sites": [["Sb", "4c", 0.0289, 0.25, 0.1732], ["Sb", "4c", 0.3526, 0.25, 0.965], ["S", "4c", 0.0496, 0.25, 0.6223], ["S", "4c", 0.2046, 0.25, 0.3091], ["S", "4c", 0.376, 0.25, 0.5608]], "relaxed_in": "r²SCAN+rVV10", "starting_structure": "a measured one from the Crystallography Open Database", "before_relaxation": {"space_group": "Pnma", "cell": {"a": 11.314, "b": 3.837, "c": 11.234}, "sites": [["Sb", "4c", 0.0294, 0.25, 0.174], ["Sb", "4c", 0.3506, 0.25, 0.964], ["S", "4c", 0.0498, 0.25, 0.623], ["S", "4c", 0.2078, 0.25, 0.3081], ["S", "4c", 0.3751, 0.25, 0.5612]]}}, "values": {"volume_Å3_per_atom": 24.73, "density_g_per_cm3": 4.56, "formation_energy_eV_per_atom": -0.319, "cohesive_energy_eV_per_atom": 3.28, "band_gap_eV": 1.47, "least_direct_gap_eV": 1.6, "formation_energy_with_spin_orbit_eV_per_atom": -0.309, "band_gap_with_spin_orbit_eV": 1.42, "magnetic_order": "none"}, "measured": ["Measured at 293 K: a = 11.314 Å, b = 3.837 Å and c = 11.234 Å (Kyono et al., Physics and Chemistry of Minerals, 2002; COD 9007051). The relaxed volume is 1.4% larger. In the measured cell, the relaxed fractional coordinates put every atom within 0.04 Å of its measured place."], "notes_on_the_results": {"notes": ["Relaxed Sb₂S₃: space group Pnma, 20 atoms in the primitive cell, 24.73 Å³ per atom, 4.56 g/cm³", "Neighbours: Sb1 has 6 S (3 at 2.53 to 2.54 and 3 at 3.12 to 3.16 Å) [SbS₃ trigonal pyramid; 1 more S at 3.73 Å]. Sb2 has 5 S (1 at 2.46, 2 at 2.68 and 2 at 2.84 Å). S1 has 5 Sb (1 at 2.46, 2 at 2.84 and 2 at 3.12 Å). S2 has 3 Sb (1 at 2.53 and 2 at 2.68 Å). S3 has 3 Sb (2 at 2.54 and 1 at 3.16 Å, the nearest two 98° apart). The shortest Sb–Sb distance is 3.84 Å.", "The strongest bonds, judged by their lengths, form chains, and the shortest contact between those is Sb–S at 3.16 Å.", "Formation energy: −0.319 eV per atom, from rhombohedral Sb (space group R-3m) and orthorhombic S₈ (space group Fddd).", "Magnetism: no moments survive from a start with parallel spins.", "Band gap (r²SCAN+rVV10): 1.47 eV, indirect, from Γ to the zone-boundary point k = (0, 0, 0.5). At their nearest, the two edges' k-points lie 0.28 Å⁻¹ apart. The least direct gap is 1.60 eV, at Γ. Here k is in the reciprocal axes of the conventional cell.", "Band gap in r²SCAN+rVV10, with spin–orbit coupling: 1.42 eV, against 1.47 eV without it. With it the least direct gap is 1.48 eV.", "In r²SCAN+rVV10 the coupling raises the formation energy by 0.010 eV per atom, to −0.309."]}, "run_times": {"this_calculation": ["r²SCAN+rVV10 single point, 2 runs (20 atoms): 14 s (12 k-points) and 58 s (20 k-points, spin-polarised) on 4 vCPUs (Intel Xeon).", "r²SCAN+rVV10 relaxation, 2 runs (20 atoms): 23 s (90 k-points, 2 steps) and 99 s (20 k-points, 13 steps) on 16 vCPUs (Intel Xeon).", "r²SCAN+rVV10 single point with band energies, 3 runs (20 atoms, 20 k-points): from 11 s (bands at 18 k-points) to 36 s (bands at 59 k-points) on 16 vCPUs (Intel Xeon), summing to 58 s.", "r²SCAN+rVV10 single point with band energies, 2 runs (20 atoms, 20 k-points, bands at 8 k-points): 26 to 27 s each on 4 vCPUs (Intel Xeon).", "r²SCAN+rVV10+SOC single point with band energies (20 atoms, 12 k-points, bands at 13 k-points): 89 s on 16 vCPUs (Intel Xeon).", "Together these used 80 vCPU-minutes."]}}